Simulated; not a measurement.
{"formula": "TaV3Ga2C2", "space_group": "P3m1", "property": "plasma frequency and Fermi velocity", "method": {"name": "r²SCAN", "program": "The DFT code and BoltzTraP2 26.3.1", "known_error": "In our tests on 28 metals, its plasma frequencies missed the measured ones by 13% in the median and were mostly too high, most of all in the magnets Fe and FeSn, at 1.7 and 2.6 times the measured."}, "notes": ["BoltzTraP2 interpolated the bands from 236 irreducible k-points. The sums over the Fermi surface are at 300 K, without spin–orbit coupling. The plasma frequency is Drude's, unscreened. All electrons are taken to have one mean free path λ, which isn't calculated. Correlations that make electrons heavier are left out.", "These are the figures of the magnetic order that is given, and can change much with that order."], "caution": "The crystal's structure or ground state is in some doubt; see the notes after the results.", "structure": {"cell": {"a": 2.979, "c": 12.955}, "sites": [["Ta", "1a", 0, 0, 0], ["V", "1a", 0, 0, 0.3316], ["V", "1b", "1/3", "2/3", 0.4969], ["V", "1b", "1/3", "2/3", 0.8177], ["Ga", "1a", 0, 0, 0.6572], ["Ga", "1b", "1/3", "2/3", 0.1724], ["C", "1c", "2/3", "1/3", 0.4143], ["C", "1c", "2/3", "1/3", 0.8985]], "relaxed_in": "r²SCAN", "starting_structure": "a calculated one, made by putting other elements into a structure from the Materials Project or the Crystallography Open Database and relaxing it with the learned potential PET-OMat"}, "values": {"plasma_frequency_eV": 3.86, "rms_fermi_velocity_1e5_m_per_s": 3.72, "resistivity_times_mean_free_path_1e-16_ohm_m2": 13.3, "lowest_plasma_frequency_eV": 2.43, "highest_plasma_frequency_eV": 4.41, "resistivity_times_mean_free_path_along_best_axis_1e-16_ohm_m2": 10.5, "resistivity_times_mean_free_path_along_worst_axis_1e-16_ohm_m2": 28.2, "spin_polarisation_of_current_percent": -2}, "ground_state": {"method": "r²SCAN", "program": "dft", "energy_above_hull_meV_per_atom": 19, "magnetic_order": "ferromagnetic", "kind_of_order_is_decided_in_this_method": false}, "notes_on_the_results": {"notes": ["The plasma frequency is 4.41 eV in the ab plane and 2.43 along c, with a root mean square of 3.86.", "The resistivity times λ is 10.5 × 10⁻¹⁶ Ω m² in the ab plane and 28.2 along c, with a harmonic mean of 13.3.", "The mean plasma frequency is 2.71 eV for the majority spin and 2.76 eV for the minority spin, which add in squares. In these sums the two spins have 0.26 and 0.25 states per eV and atom, with root-mean-square velocities of 3.66 and 3.78 × 10⁵ m/s. With one relaxation time, the current's spin polarisation is 2%, in favour of the minority spin.", "The remaining notes are on the crystal's structure and ground state.", "The magnetic order is undecided, since the lowest states are too close to rank with confidence. DFT often gives a metal weak moments that the real one lacks, so this one's may not be real."]}, "run_times": {"this_property": ["r²SCAN single point with band energies, 3 runs (8 atoms, 1,156 k-points, spin-polarised): from 19 s (bands at 101 k-points) to 27 s (bands at 320 k-points) on 16 vCPUs (AMD EPYC), summing to 68 s.", "BoltzTraP2, band interpolation and Boltzmann transport, 2 runs (8 atoms, 15 bands): 13 s (236 irreducible k-points) and 14 s (101 irreducible k-points) on 4 vCPUs (AMD EPYC).", "Together these used 20 vCPU-minutes."]}}